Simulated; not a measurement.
{"formula": "Ca3Co3(AsO4)4", "space_group": "P2_1/c", "property": "band gap", "method": {"name": "HSE06, without phonons or spin–orbit coupling", "program": "dft", "known_error": "In our tests on 44 magnetic insulators of 3d metals, HSE06 missed the measured gap, mostly an edge of absorption, by 0.7 eV on average, and was usually too wide."}, "notes": ["Whether the gap is direct is judged in the zone of the magnetic cell, which is twice as large as the crystal's primitive cell and folds its bands.", "Excitations within a partly filled d shell can absorb light far below this gap.", "The remaining notes are on the crystal's structure and ground state.", "r²SCAN+U can choose the wrong magnetic order, or give one to a crystal that really has none."], "structure": {"cell": {"a": 9.024, "b": 5.066, "c": 17.143, "beta": 116.88}, "sites": [["Ca", "2a", 0, 0, 0], ["Ca", "4e", 0.3135, 0.0379, 0.2699], ["Co", "2d", 0.5, 0, 0.5], ["Co", "4e", 0.1966, 0.5216, 0.3745], ["As", "4e", 0.038, 0.5166, 0.1548], ["As", "4e", 0.4352, 0.5128, 0.5957], ["O", "4e", 0.0289, 0.6478, 0.6417], ["O", "4e", 0.0998, 0.1385, 0.5897], ["O", "4e", 0.149, 0.584, 0.8539], ["O", "4e", 0.1876, 0.0452, 0.7584], ["O", "4e", 0.2548, 0.5635, 0.5068], ["O", "4e", 0.417, 0.1972, 0.9178], ["O", "4e", 0.4365, 0.6224, 0.6876], ["O", "4e", 0.4937, 0.6988, 0.8964]], "relaxed_in": "r²SCAN+U (U = 2.3 eV on Co)", "starting_structure": "a calculated one from the Materials Project"}, "values": {"band_gap_eV": 4.2, "gap_type": "indirect, but nearly direct", "least_direct_gap_eV": 4.21, "sizes_of_the_largest_moments_within_atomic_spheres_μB": {"Co": 2.58}}, "ground_state": {"method": "r²SCAN+U", "program": "dft", "energy_above_hull_meV_per_atom": 13, "band_gap_eV": 3.22, "magnetic_order": "antiferromagnetic"}, "run_times": {"this_property": ["HSE06 single point (104 atoms, 4 k-points, spin-polarised): 4.9 min on 32 vCPUs (Intel Xeon)."]}}